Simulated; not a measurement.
{"formula": "Na4MgSi2Se6", "space_group": "C2", "property": "phonon spectrum", "method": {"name": "harmonic phonons by finite displacements in r²SCAN", "program": "The DFT code for the forces and phonopy 4.13 for the interpolation, with our own scripts for the force constants and sums", "known_error": "In our tests of r²SCAN on insulators without moments, the highest optical frequency at Γ, without any longitudinal shift, was typically 1.3% from the measured one (91 crystals) and the entropy at 298 K 1.2% (62), with nine in ten within about 6 and 4%, but one soft polar mode was 30% too low."}, "notes": ["The force constants are from frozen waves at 6 distinct wavevectors, on a superlattice that is at least 14 Å across.", "The LO–TO splitting is from Born charges and ε∞ found by perturbation theory with r²SCAN.", "The sums over the modes are given whether or not the crystal survives to each temperature, and leave out anharmonicity and thermal expansion.", "An instability between the calculated wavevectors could be missed, as could a weak one to a uniform strain.", "The Debye temperature is that of a Debye spectrum with the same mean frequency, and can lie far from the usual one, which rests on the sound waves.", "The dispersion's lines are in the reciprocal axes of the conventional cell, and run from Γ up to the wave that doubles the primitive cell. A point with * is interpolated, which is least sure for the lowest branches, and can make a real mode imaginary. At ζ = 0 the longitudinal modes have their shift for that direction.", "Wavevectors q are in the reciprocal axes of the conventional cell. After ≡ comes the shortest equivalent one.", "The remaining notes are on the crystal's structure and ground state.", "The gap in r²SCAN is typically 20 to 30% too narrow, by our tests."], "structure": {"cell": {"a": 7.655, "b": 11.856, "c": 7.052, "beta": 106.79}, "sites": [["Na", "2a", 0, 0, 0], ["Na", "2a", 0, 0.3125, 0], ["Na", "2a", 0, 0.6369, 0], ["Na", "2b", 0, 0.4664, 0.5], ["Mg", "2b", 0, 0.8257, 0.5], ["Si", "4c", 0.1584, 0.1507, 0.5543], ["Se", "4c", 0.2298, 0.9856, 0.7305], ["Se", "4c", 0.2313, 0.8041, 0.2553], ["Se", "4c", 0.2355, 0.6598, 0.7153]], "relaxed_in": "r²SCAN", "starting_structure": "a calculated one from the Materials Project"}, "values": {"has_imaginary_modes": false, "highest_frequency_cm-1": 534, "optical_frequencies_at_gamma_cm-1": [77, 79, 83, 87, 88, 96, 97, 106, 108, 111, 116, 118, 125, 127, 138, 138, 140, 143, 150, 157, 161, 167, 168, 170, 179, 187, 194, 194, 204, 211, 291, 405, 413, 415, 430, 532], "frequencies_at_zone_boundary_cm-1": {"q = (0, 0, 1/2)": [40, 47, 70, 73, 74, 74, 79, 92, 97, 100, 105, 108, 109, 115, 117, 119, 129, 137, 142, 142, 145, 150, 152, 163, 167, 171, 178, 179, 185, 194, 204, 207, 220, 290, 408, 417, 418, 445, 532], "q = (1, 0, 0) ≡ (0, 1, 0)": [50, 57, 59, 73, 74, 76, 77, 88, 89, 89, 102, 106, 111, 111, 117, 127, 130, 137, 140, 142, 150, 151, 158, 161, 162, 169, 173, 177, 185, 195, 204, 220, 231, 307, 406, 417, 422, 431, 533], "q = (1, 0, 1/2) ≡ (0, 1, 1/2)": [53, 64, 72, 73, 74, 78, 82, 87, 90, 94, 98, 100, 107, 112, 119, 125, 129, 137, 140, 144, 149, 152, 156, 162, 162, 169, 177, 180, 180, 190, 202, 210, 225, 294, 417, 417, 424, 436, 532], "q = (1/2, 1/2, 1/2)": [54, 55, 60, 70, 72, 76, 82, 88, 91, 95, 105, 109, 112, 114, 119, 121, 129, 133, 136, 140, 146, 152, 155, 157, 166, 171, 178, 183, 191, 193, 198, 208, 221, 295, 413, 422, 424, 432, 533], "q = (1/2, 1/2, 0)": [55, 57, 57, 64, 78, 82, 87, 90, 93, 96, 100, 104, 112, 115, 116, 120, 127, 132, 137, 141, 146, 149, 157, 160, 166, 173, 177, 179, 189, 194, 202, 211, 228, 301, 413, 415, 420, 424, 533]}, "dispersion_cm-1": {"(ζ, 0, 0)": {"ζ = 0": [0, 0, 0, 77, 79, 83, 87, 88, 96, 97, 106, 109, 113, 116, 119, 127, 127, 138, 138, 143, 143, 150, 157, 161, 167, 170, 173, 184, 187, 194, 201, 211, 234, 307, 405, 413, 416, 430, 532], "ζ = 1/2*": [52, 53, 65, 69, 74, 77, 81, 87, 92, 96, 102, 106, 112, 115, 118, 121, 129, 134, 139, 141, 148, 151, 156, 157, 165, 173, 176, 179, 186, 194, 203, 213, 227, 304, 408, 413, 423, 425, 533], "ζ = 1": [50, 57, 59, 73, 74, 76, 77, 88, 89, 89, 102, 106, 111, 111, 117, 127, 130, 137, 140, 142, 150, 151, 158, 161, 162, 169, 173, 177, 185, 195, 204, 220, 231, 307, 406, 417, 422, 431, 533]}, "(0, ζ, 0)": {"ζ = 0": [0, 0, 0, 77, 79, 83, 87, 88, 96, 98, 109, 111, 114, 118, 119, 125, 128, 138, 138, 140, 143, 150, 157, 165, 167, 168, 175, 179, 187, 194, 204, 211, 229, 291, 413, 415, 429, 430, 532], "ζ = 1/2*": [29, 34, 57, 69, 76, 78, 85, 86, 93, 95, 105, 109, 114, 116, 119, 125, 126, 134, 139, 144, 145, 149, 156, 162, 164, 168, 174, 182, 188, 195, 207, 212, 231, 299, 412, 418, 423, 430, 533], "ζ = 1": [50, 57, 59, 73, 74, 76, 77, 88, 89, 89, 102, 106, 111, 111, 117, 127, 130, 137, 140, 142, 150, 151, 158, 161, 162, 169, 173, 177, 185, 195, 204, 220, 231, 307, 406, 417, 422, 431, 533]}, "(0, 0, ζ)": {"ζ = 0": [0, 0, 0, 77, 79, 83, 87, 88, 96, 97, 106, 109, 111, 116, 122, 127, 130, 138, 140, 143, 150, 150, 161, 161, 167, 170, 170, 182, 187, 194, 204, 211, 214, 292, 405, 413, 415, 444, 532], "ζ = 1/4*": [26, 30, 46, 76, 78, 80, 83, 89, 95, 101, 104, 106, 111, 116, 118, 123, 131, 138, 143, 144, 147, 148, 155, 163, 167, 169, 174, 182, 186, 194, 204, 209, 218, 291, 407, 415, 417, 444, 532], "ζ = 1/2": [40, 47, 70, 73, 74, 74, 79, 92, 97, 100, 105, 108, 109, 115, 117, 119, 129, 137, 142, 142, 145, 150, 152, 163, 167, 171, 178, 179, 185, 194, 204, 207, 220, 290, 408, 417, 418, 445, 532]}}, "density_of_states": {"bin_width_cm-1": 40, "percent_of_modes": [1, 14, 23, 22, 17, 7, 0, 3, 0, 0, 10, 0, 0, 3]}, "mean_frequency_cm-1": 174, "mean_frequency_by_element_cm-1": {"Na": 140, "Mg": 185, "Si": 370, "Se": 130}, "debye_temperature_of_the_mean_frequency_K": 334, "widest_gap_cm-1": 98, "branch_groups": [{"branches": 33, "range_cm-1": [0, 233], "kinetic_energy_percent": {"Se": 52, "Na": 36}}, {"branches": 1, "range_cm-1": [290, 307], "kinetic_energy_percent": {"Si": 65, "Se": 28}}, {"branches": 4, "range_cm-1": [405, 446], "kinetic_energy_percent": {"Si": 82, "Se": 16}}, {"branches": 1, "range_cm-1": [532, 534], "kinetic_energy_percent": {"Si": 97}}], "zero_point_energy_meV_per_atom": 32.4, "vibrational_free_energy_meV_per_atom": {"50 K": 32, "100 K": 27, "200 K": 7, "298 K": -24, "600 K": -162, "1000 K": -404}, "vibrational_entropy_J_per_K_mol_atoms": {"50 K": 4.2, "100 K": 12.8, "200 K": 25.9, "298 K": 34.8, "600 K": 51.6, "1000 K": 64.1}, "isochoric_heat_capacity_J_per_K_mol_atoms": {"50 K": 8.4, "100 K": 16.1, "200 K": 21.4, "298 K": 23.1, "600 K": 24.4, "1000 K": 24.8}, "isochoric_specific_heat_at_298_K_J_per_g_K": 0.465, "mean_on_site_force_constant_N_per_m": {"Na": 29, "Mg": 53, "Si": 257, "Se": 106}, "rms_displacement_along_one_axis_at_298_K_Å": {"Na": 0.155, "Mg": 0.123, "Si": 0.097, "Se": 0.112}, "rms_displacement_along_one_axis_at_0_K_Å": {"Na": 0.076, "Mg": 0.065, "Si": 0.049, "Se": 0.046}, "rms_displacement_by_axis_at_298_K_Å": {"Na": {"a": 0.153, "b": 0.157, "c": 0.154}, "Mg": {"a": 0.12, "b": 0.118, "c": 0.13}, "Si": {"a": 0.092, "b": 0.099, "c": 0.101}, "Se": {"a": 0.114, "b": 0.11, "c": 0.11}}}, "ground_state": {"method": "r²SCAN", "program": "dft", "energy_above_hull_meV_per_atom": 0, "magnetic_order": "none"}, "notes_on_the_results": {"notes": ["The optical frequencies at Γ are without the shift of the longitudinal modes, which takes none above the highest.", "The zone's boundary is listed only where a wave doubles the cell. The softest mode there has 81% of its kinetic energy on Se and 10% on Si, and moves the atoms mostly along b. Se moves furthest."]}, "run_times": {"this_property": ["r²SCAN single point, 45 runs (13 atoms, 4×4×4 k-mesh): 35 to 71 s each on 4 vCPUs (Intel Xeon), summing to 38 min.", "r²SCAN single point, 140 runs (26 atoms, 32 k-points): 16 to 49 s each on 16 vCPUs (Intel Xeon), summing to 63 min.", "r²SCAN DFPT permittivity and Born charges with their ground state (13 atoms, 30 k-points, further k-points of its own for the field's response): 1.7 min on 4 vCPUs (AMD EPYC).", "phonopy, phonon spectrum and thermal properties from given force constants (13 atoms): 3 s on 4 vCPUs (AMD EPYC).", "phonopy, phonon density of states from given force constants (13 atoms): 2 s on 4 vCPUs (AMD EPYC).", "phonopy, phonon dispersion from given force constants (13 atoms): 2 s on 4 vCPUs (AMD EPYC).", "Together these used 20 vCPU-hours."]}}